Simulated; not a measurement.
{"series": "Mo adatoms at steps of Co", "what_changes": "the step", "about": "These values are gathered from the members' own records, and the series may have further members that aren't given here. A pair of members is compared in the methods that have both. The methods disagree on it if two put it in opposite orders, each by more than any stated margin, and it's otherwise too close to tell if one is within that margin. Signs are counted likewise. A percentage is null where the mean size is within the margin. Agreement between methods doesn't show that they're right.", "quantities": [{"quantity": "barrier for hopping along the step's foot, in eV", "methods_and_checks": ["Plane-wave PAW in the DFT code. Sites and paths were searched on a learned potential that was corrected to each member's first method, and were converged in every semilocal one, while any hybrid's values are single points. The steps lie only four to six rows apart, and wider terraces weren't tried. That, the slab's thinness and its k-mesh can each move a small value by a large part of itself. A barrier for hopping is the highest saddle on the lowest route that was found from the adatom's lowest site to a copy of it, less that site's energy. Against 5 measured barriers along steps, r²SCAN+rVV10's median error is 35% (0.27 eV), and against 10 measured Ehrlich–Schwoebel barriers it is 0.15 eV (120% of their mean size), with 0.68 eV the worst. PBEsol's are 39% and 136%, and RPBE's 30% and 98%. Always guessing the median measured value would err by 18% and 0.05 eV (44%), so both miss our marks. It was noticed afterwards that one measured descent probably counts from a trap at the step's brink. Counted so, r²SCAN+rVV10's median error falls to 0.10 eV (85%), which still misses. Real steps have kinks, at which descent can be easier."], "members": [{"member": "a B step (with a triangular microfacet) of Co(0001)", "note": "Its own record lists a doubt.", "RPBE": 0.301, "r²SCAN+rVV10": 0.204}, {"member": "a B step (with a triangular microfacet) of fcc Co(111)", "note": "Its own record lists a doubt, and the adatom is only metastable on the surface.", "RPBE": 0.048, "r²SCAN+rVV10": 0.124}, {"member": "a close-packed step of fcc Co(100)", "note": "Its own record lists a doubt, and the adatom is only metastable on the surface.", "RPBE": 0.271, "r²SCAN+rVV10": 0.329}, {"member": "an A step (with a square microfacet) of Co(0001)", "note": "Its own record lists a doubt.", "RPBE": 0.522, "r²SCAN+rVV10": 0.342}, {"member": "an A step (with a square microfacet) of fcc Co(111)", "note": "Its own record lists a doubt, and the adatom is only metastable on the surface.", "RPBE": 0.243, "r²SCAN+rVV10": 0.235}], "agreement": {"margin": 0.02, "r²SCAN+rVV10 against RPBE": {"on_each_member's_sign": {"agree": 5, "disagree": 0}, "on_each_pair's_order": {"agree": 7, "disagree": 2, "too_close_to_tell": 1}, "mean_difference": -0.0302, "mean_absolute_difference_as_percent_of_the_mean_size": 30.3, "mean_absolute_difference_in_changes_between_members_as_percent_of_their_mean_size": 66.3}}}, {"quantity": "Ehrlich–Schwoebel barrier, by a hop, in eV", "methods_and_checks": ["Plane-wave PAW in the DFT code. Sites and paths were searched on a learned potential that was corrected to each member's first method, and were converged in every semilocal one, while any hybrid's values are single points. The steps lie only four to six rows apart, and wider terraces weren't tried. That, the slab's thinness and its k-mesh can each move a small value by a large part of itself. An Ehrlich–Schwoebel barrier is the descent's saddle less that of the terrace's hop. Against 5 measured barriers along steps, r²SCAN+rVV10's median error is 35% (0.27 eV), and against 10 measured Ehrlich–Schwoebel barriers it is 0.15 eV (120% of their mean size), with 0.68 eV the worst. PBEsol's are 39% and 136%, and RPBE's 30% and 98%. Always guessing the median measured value would err by 18% and 0.05 eV (44%), so both miss our marks. It was noticed afterwards that one measured descent probably counts from a trap at the step's brink. Counted so, r²SCAN+rVV10's median error falls to 0.10 eV (85%), which still misses. Real steps have kinks, at which descent can be easier."], "members": [{"member": "a B step (with a triangular microfacet) of Co(0001)", "note": "Its own record lists a doubt.", "RPBE": 0.62, "r²SCAN+rVV10": 0.444}, {"member": "a B step (with a triangular microfacet) of fcc Co(111)", "note": "Its own record lists a doubt, and the adatom is only metastable on the surface.", "RPBE": 0.639, "r²SCAN+rVV10": 0.613}, {"member": "a close-packed step of fcc Co(100)", "note": "Its own record lists a doubt, and the adatom is only metastable on the surface.", "RPBE": 0.524, "r²SCAN+rVV10": 0.277}, {"member": "an A step (with a square microfacet) of Co(0001)", "note": "Its own record lists a doubt.", "RPBE": 0.68, "r²SCAN+rVV10": 0.632}, {"member": "an A step (with a square microfacet) of fcc Co(111)", "note": "Its own record lists a doubt, and the adatom is only metastable on the surface.", "RPBE": 0.781}]}, {"quantity": "Ehrlich–Schwoebel barrier, by exchange, in eV", "methods_and_checks": ["Plane-wave PAW in the DFT code. Sites and paths were searched on a learned potential that was corrected to each member's first method, and were converged in every semilocal one, while any hybrid's values are single points. The steps lie only four to six rows apart, and wider terraces weren't tried. That, the slab's thinness and its k-mesh can each move a small value by a large part of itself. An Ehrlich–Schwoebel barrier is the descent's saddle less that of the terrace's hop. Against 5 measured barriers along steps, r²SCAN+rVV10's median error is 35% (0.27 eV), and against 10 measured Ehrlich–Schwoebel barriers it is 0.15 eV (120% of their mean size), with 0.68 eV the worst. PBEsol's are 39% and 136%, and RPBE's 30% and 98%. Always guessing the median measured value would err by 18% and 0.05 eV (44%), so both miss our marks. It was noticed afterwards that one measured descent probably counts from a trap at the step's brink. Counted so, r²SCAN+rVV10's median error falls to 0.10 eV (85%), which still misses. Real steps have kinks, at which descent can be easier."], "members": [{"member": "a B step (with a triangular microfacet) of Co(0001)", "note": "Its own record lists a doubt.", "RPBE": -0.013, "r²SCAN+rVV10": -0.006}, {"member": "a B step (with a triangular microfacet) of fcc Co(111)", "note": "Its own record lists a doubt, and the adatom is only metastable on the surface.", "RPBE": -0.044, "r²SCAN+rVV10": 0.123}, {"member": "a close-packed step of fcc Co(100)", "note": "Its own record lists a doubt, and the adatom is only metastable on the surface.", "RPBE": -0.055, "r²SCAN+rVV10": 0.074}, {"member": "an A step (with a square microfacet) of Co(0001)", "note": "Its own record lists a doubt.", "RPBE": 0.072, "r²SCAN+rVV10": 0.196}, {"member": "an A step (with a square microfacet) of fcc Co(111)", "note": "Its own record lists a doubt, and the adatom is only metastable on the surface.", "RPBE": 0.15}]}, {"quantity": "energy at the step's foot, from the terrace, in eV", "methods_and_checks": ["Plane-wave PAW in the DFT code. Sites and paths were searched on a learned potential that was corrected to each member's first method, and were converged in every semilocal one, while any hybrid's values are single points. The steps lie only four to six rows apart, and wider terraces weren't tried. That, the slab's thinness and its k-mesh can each move a small value by a large part of itself. It is negative where the step's foot binds the adatom more strongly than the terrace does. It wasn't checked against measurements."], "members": [{"member": "a B step (with a triangular microfacet) of Co(0001)", "note": "Its own record lists a doubt.", "RPBE": -0.649, "r²SCAN+rVV10": -0.807}, {"member": "a B step (with a triangular microfacet) of fcc Co(111)", "note": "Its own record lists a doubt, and the adatom is only metastable on the surface.", "RPBE": -0.426}, {"member": "a close-packed step of fcc Co(100)", "note": "Its own record lists a doubt, and the adatom is only metastable on the surface.", "RPBE": -0.388, "r²SCAN+rVV10": -0.872}, {"member": "an A step (with a square microfacet) of Co(0001)", "note": "Its own record lists a doubt.", "RPBE": -0.849, "r²SCAN+rVV10": -0.813}, {"member": "an A step (with a square microfacet) of fcc Co(111)", "note": "Its own record lists a doubt, and the adatom is only metastable on the surface.", "RPBE": -0.632}]}, {"quantity": "adsorption energy at the step's foot, in eV", "methods_and_checks": ["Plane-wave PAW in the DFT code. Sites and paths were searched on a learned potential that was corrected to each member's first method, and were converged in every semilocal one, while any hybrid's values are single points. The steps lie only four to six rows apart, and wider terraces weren't tried. That, the slab's thinness and its k-mesh can each move a small value by a large part of itself. An adsorption energy is from the clean slab and the free atom, and is negative where the atom binds. Against 26 measured adsorption energies of metal atoms, nearly all on metals, r²SCAN+rVV10's median error is 26% (0.53 eV; always guessing the measured median gives 15%), and it binds too strongly in 21. That misses our mark of 10%."], "members": [{"member": "a B step (with a triangular microfacet) of Co(0001)", "note": "Its own record lists a doubt.", "RPBE": -4.064, "r²SCAN+rVV10": -4.108}, {"member": "a B step (with a triangular microfacet) of fcc Co(111)", "note": "Its own record lists a doubt, and the adatom is only metastable on the surface.", "RPBE": -3.925, "r²SCAN+rVV10": -4.158}, {"member": "a close-packed step of fcc Co(100)", "note": "Its own record lists a doubt, and the adatom is only metastable on the surface.", "RPBE": -4.045, "r²SCAN+rVV10": -3.937}, {"member": "an A step (with a square microfacet) of Co(0001)", "note": "Its own record lists a doubt.", "RPBE": -4.232, "r²SCAN+rVV10": -4.136}, {"member": "an A step (with a square microfacet) of fcc Co(111)", "note": "Its own record lists a doubt, and the adatom is only metastable on the surface.", "RPBE": -4.196, "r²SCAN+rVV10": -3.963}], "agreement": {"margin": 0.02, "r²SCAN+rVV10 against RPBE": {"on_each_member's_sign": {"agree": 5, "disagree": 0}, "on_each_pair's_order": {"agree": 4, "disagree": 5, "too_close_to_tell": 1}, "mean_difference": 0.032, "mean_absolute_difference_as_percent_of_the_mean_size": 3.5, "mean_absolute_difference_in_changes_between_members_as_percent_of_their_mean_size": 141.7}}}]}